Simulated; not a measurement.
{"formula": "Y2Ag2Al3", "space_group": "C2/m", "property": "electric field gradients and quadrupole couplings", "method": {"name": "r²SCAN", "program": "dft", "known_error": "In our tests on 74 crystals, 83 quadrupole couplings of various elements lay typically 10% from the measured ones, and within 25% four times in five, though small ones can be far off."}, "notes": ["The gradients are for atoms at rest. Vzz is the tensor's principal value of largest size. A coupling is the size of eQVzz/h, for the isotope's tabulated quadrupole moment Q (Stone, IAEA, INDC(NDS)-0833, 2021). A site's number counts its element's sites in the structure's order."], "caution": "Some of these results are doubtful; see the notes after them.", "structure": {"cell": {"a": 10.618, "b": 4.394, "c": 6.797, "beta": 115.23}, "sites": [["Y", "4i", 0.3507, 0, 0.2233], ["Ag", "4i", 0.3554, 0, 0.7593], ["Al", "2a", 0, 0, 0], ["Al", "4i", 0.1006, 0, 0.4311]], "relaxed_in": "r²SCAN", "starting_structure": "a calculated one from the Alexandria database"}, "values": {"sites": {"Y": {"Vzz_1e21_V_per_m2": 2.5, "asymmetry": 0.88}, "Ag": {"Vzz_1e21_V_per_m2": 5.16, "asymmetry": 0.6}, "Al1": {"Vzz_1e21_V_per_m2": 0.81, "asymmetry": 0.63, "Vzz_axis": "along b", "isotope": "27Al", "quadrupole_coupling_size_MHz": 2.88, "highest_NQR_line_MHz": 0.809}, "Al2": {"Vzz_1e21_V_per_m2": 1.45, "asymmetry": 0.56, "Vzz_axis": "at 84° to its shortest bond (to Al)", "isotope": "27Al", "quadrupole_coupling_size_MHz": 5.15, "highest_NQR_line_MHz": 1.46}}}, "ground_state": {"method": "r²SCAN", "program": "dft", "energy_above_hull_meV_per_atom": 52, "magnetic_order": "none"}, "notes_on_the_results": {"notes": ["By Löwdin's projections, Al1's p orbital along the axis of Vzz holds 0.92 electrons, and the two across it 0.90 each on average; Al2's p orbital along the axis of Vzz holds 0.75 electrons, and the two across it 0.89 each on average. These counts move charge from anions to cations, so they compare only between sites with like neighbours, and to about 0.03 electron. In our tests an imbalance of under 0.2 electron followed the gradient poorly.", "At Y and Ag, a coarser mesh of k-points may change the gradient by up to a quarter, or by 0.04 × 10²¹ V/m² where it is small.", "Where the asymmetry is near 1, Vzz's sign and axis say little."]}, "run_times": {"this_property": ["r²SCAN single point with electric field gradients, 2 runs (7 atoms): 13 s (1,470 k-points) and 21 s (2,800 k-points) on 16 vCPUs (AMD EPYC).", "r²SCAN single point (7 atoms, 672 k-points): 9 s on 16 vCPUs (AMD EPYC).", "Together these used 11 vCPU-minutes."]}}